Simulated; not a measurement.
{"what": "the Si 2p and O 1s XPS lines at a defect", "defect": "a vacancy of O", "place": "3.5 Å into the amorphous SiO₂ from interface 2, monoclinic HfO₂(001) over amorphous SiO₂", "stack": "monoclinic HfO₂(001) on amorphous SiO₂", "series": ["XPS lines: the O vacancy in a stack of monoclinic HfO₂(001) on amorphous SiO₂, by its depth at interface 2, monoclinic HfO₂(001) over amorphous SiO₂"], "model": "The clean cell has 267 atoms and is 11.5 × 11.6 Å in the plane. It repeats 13 Å of monoclinic HfO₂ and 14 Å of amorphous SiO₂, with no vacuum. The periodic stack has 13 Å of monoclinic HfO₂(001), at its own lattice, and 14 Å of amorphous SiO₂, with two abrupt interfaces and no hydrogen. The glass was melted and quenched between the crystal's faces, with springs to keep the crystal whole, on the learned potential NEP89, and then annealed on the learned potential PET-MAD, while a restraint kept the layers from polarising along the normal. This one was chosen from 8 that r²SCAN relaxed, by their energies, gaps, built-in fields and odd coordinations. r²SCAN aged it by keeping whichever of 377 local disturbances lowered it, and relaxed its atoms and its period. It is one model of many possible local structures.", "method": "XPS binding energies by ΔSCF in VASP 6.6.1, with plane waves to 420 eV and PAW potentials, in the screened hybrid HSE06, the meta-GGA r²SCAN and the GGA PBEsol, each self-consistent. A binding energy is the total energy with one core electron taken from one atom, less the ground state's, with the atoms held. The valence electrons relax about the hole. The hole is spherical and has no spin, and the other core electrons are frozen, so there are no multiplets, spin–orbit splittings, satellites or widths. The structures were relaxed beforehand in our DFT code's HSE06. The runs have the one k-point (¼, ¼, ¼). The electron leaves the cell, and the hole's periodic images are removed by this study's own solution of Komsa and Pasquarello's model, with the layers' calculated optical permittivities. That leaves a lone hole at its nearest interface, with the thick layer on each side going on for ever, and with any layer of under 8.5 Å between them as it is. No layer has free carriers. The defect has the lowest form that a search found near its site, from starts that were built by rule or proposed by learned potentials. It's named as it was built, and its bonds show what it became. Only a few of the added and near atoms have a hole. Most near ones were picked for a bond to an added atom or for the largest change of their potential in our DFT code, so they aren't typical. Each charge has the spin that a search for lower electronic states found in our DFT code, and keeps it with the hole. Of the charges that stayed at the defect, those given are up to three that HSE06 has lowest as the Fermi level crosses the gap of monoclinic HfO₂, with the one at its top, and the neutral one of a bare O vacancy. None under −4 was tried, and those over +4 only for some impurities and added protons. The defect's own images are removed by that model too, with static permittivities, and its cell is lined up with the clean stack at the far atoms. The PAW files are Hf_sv_GW, O and Si_GW. VASP's warning from BRMIX comes once, as a charged cell's run starts from neutral atoms' densities, and is harmless there. Where mixing didn't settle, a run went on by direct minimisation, and any error from FEXCP is that first try's.", "known_errors": "Against measurements, this study's HSE06 values (r²SCAN's at metals) were off on average by 0.32 eV (28.4%) in 55 shifts of atoms at interfaces or defects (with the right sign in 50 of the 51 of 0.3 eV or more), 0.33 eV (12.1%) in 16 shifts between layers (with the right sign in 16 of the 16 of 0.3 eV or more) and 0.42 eV (42% of a typical shift of 1 eV) in 38 lines counted from another element's or from a metal's Fermi level. Our marks are 25% with nine right signs in ten for each of the first two groups, and 0.5 eV for the third. By those, the first misses. Without GeO₂'s values, whose miss led us to change Ge's PAW file, the first group was 0.29 eV (26.6%) off, and the first misses. 49 more measured values have no calculated one. A measured peak's assignment to a bonding is itself often inferred, and some were measured on another shell, as Ga's and Ge's 3d. Of the shifts in the first two groups, Si's 36 were 0.20 eV (10.8%) off; O's 12 were 0.50 eV (32.1%) off. As a test of the frozen core, HSE06's shifts between gas molecules were set against all-electron ΔSCF in PySCF: Si 2p was, on average over 5 shifts, 0.26 eV (12%) too large; O 1s was, on average over 15 shifts, 0.02 eV (1%) off. In r²SCAN, a cell of twice the area moved six shifts in three clean stacks by up to 0.04 eV (4% of a shift of 1 eV), and a 4 × 4 mesh of k-points by up to 0.01. A shift between two layers includes this model's interface dipole. Its error can only be judged from the band offsets, which have the functional's own error too. In our DFT code's HSE06 its barrier for holes from monoclinic HfO₂ into amorphous SiO₂, as a mean over its interfaces, is 0.44 eV (43%) under the median of 2 laboratories' measurements. Over this study's defects the size checks average 0.02, 0.03 and 0.07 eV at charges 0, ±1 and ±2 (about 9, 3 and 6% of the initial-state changes), though far-reaching forms have none. At ±3 and ±4, where few have one, the correction for the defect's images averages 0.4 eV (25%). No higher charge has one, so those are the least sure. ", "notes": ["With the defect in charge +2, Si188 lies 1.7 Å from its own site in the clean stack; 5 bonds beyond the defect's own atoms have formed or broken, so the changes include a rearrangement of the stack."], "conventions": "A shift is positive where the binding energy is higher, and counts from a layer's mean line in the clean stack: Si 2p from that of the amorphous SiO₂ and O 1s from that of the monoclinic HfO₂. A mean line is that of the layer's regular inner atoms, with their mean initial state and the mean screening of up to three of them. A shift's initial-state part is that of the core's Kohn–Sham level in the ground state, and its final-state part is the rest, which comes from how the hole is screened. Each binding energy is calculated as a difference from the same line in a gas, and put on an absolute scale by the measured Si 2p at 107.3 eV in SiH₄ (as given in Ozaki, arXiv:1607.05544, 2016) and O 1s at 539.9 eV in H₂O (as given in Huang, J. Chem. Theory Comput., 20, 7990, 2024). A shift uses no measured value. The valence edge of monoclinic HfO₂ is its bulk's, at the layer's middle in the clean stack, in each functional's own bands, and a crystal's includes spin–orbit coupling. Its distance from this cell's last filled level is our DFT code's, with r²SCAN's for PBEsol. A measurement from the Fermi level is higher by that level's height over the edge. An IAO charge is an atom's charge in our DFT code's intrinsic atomic orbitals, in HSE06, without the hole. Atoms keep their numbers in the clean stack. A depth counts from the plane that divides two layers, which an interface's own atoms can lie on either side of. Interface 1 is monoclinic HfO₂(001) under amorphous SiO₂. Interface 2 is monoclinic HfO₂(001) over amorphous SiO₂. Added atoms follow the last. A change is an atom's binding energy with the defect, less its own in the clean stack. Places in Å count from the defect's centre, with z across the layers. In the model of the images the defect is three Gaussian charges of either sign, at that centre and 4 Å above and below it, which add up to its own and are fitted to the far atoms' levels. A size check is what a cell of twice the area, relaxed again, would add to a line's initial-state part, going by the potential at that atom in our DFT code's HSE06. The values don't include it.", "mean_lines_of_the_clean_stack": [{"line": "O 1s", "layer": "monoclinic HfO₂", "inner_atoms": 50, "of_which_a_hole_counts_in_the_mean": 3, "shift_eV": "the zero", "O 1s binding energy from the valence edge of monoclinic HfO₂, eV": {"HSE06": 527.41, "r²SCAN": 528.12, "PBEsol": 528.53}, "standard_deviation_of_their_initial_state_shifts_in_PBEsol_eV": 0.21, "slope_of_the_layer's_initial_state_shifts_along_z_in_PBEsol_eV_per_nm": 0.04, "part of the line that is screening by the other layers, in the continuum model, eV": 0.05}, {"line": "Si 2p", "layer": "amorphous SiO₂", "inner_atoms": 20, "of_which_a_hole_counts_in_the_mean": 3, "shift_eV": "the zero", "Si 2p binding energy from the valence edge of monoclinic HfO₂, eV": {"HSE06": 100.25, "r²SCAN": 100.96, "PBEsol": 101.05}, "standard_deviation_of_their_initial_state_shifts_in_PBEsol_eV": 0.18, "slope_of_the_layer's_initial_state_shifts_along_z_in_PBEsol_eV_per_nm": 0.07, "part of the line that is screening by the other layers, in the continuum model, eV": -0.1}, {"line": "O 1s", "layer": "amorphous SiO₂", "inner_atoms": 38, "of_which_a_hole_counts_in_the_mean": 3, "shift_eV": {"HSE06": 1.82, "r²SCAN": 1.88, "PBEsol": 1.8}, "O 1s binding energy from the valence edge of monoclinic HfO₂, eV": {"HSE06": 529.23, "r²SCAN": 530.0, "PBEsol": 530.33}, "standard_deviation_of_their_initial_state_shifts_in_PBEsol_eV": 0.17, "slope_of_the_layer's_initial_state_shifts_along_z_in_PBEsol_eV_per_nm": 0.07, "part of the line that is screening by the other layers, in the continuum model, eV": -0.1}], "the_same_atoms_in_the_clean_stack": [{"atom": "Si156", "place": "4.1 Å into the amorphous SiO₂ from interface 2", "bonds_angstrom": {"O132": 1.592, "O208": 1.616, "O222": 1.618, "O198": 1.622}, "iao_charge": 1.82, "Si 2p shift, eV": {"HSE06": -0.46, "r²SCAN": -0.46, "PBEsol": -0.44}, "parts_of_PBEsol's_shift_eV": {"initial_state": -0.32, "final_state": -0.12}}, {"atom": "Si188", "place": "2.1 Å into the amorphous SiO₂ from interface 2", "bonds_angstrom": {"O203": 1.57, "O262": 1.602, "O134": 1.624, "O132": 1.627}, "iao_charge": 1.82, "Si 2p shift, eV": {"HSE06": -0.94, "r²SCAN": -0.94, "PBEsol": -0.9}, "parts_of_PBEsol's_shift_eV": {"initial_state": -0.61, "final_state": -0.29}}, {"atom": "O150", "place": "3.9 Å into the amorphous SiO₂ from interface 2", "bonds_angstrom": {"Si182": 1.634, "Si154": 1.636}, "bond_angles_degrees": [138], "iao_charge": -0.92, "O 1s shift, eV": {"HSE06": 1.83, "r²SCAN": 1.88, "PBEsol": 1.78}, "parts_of_PBEsol's_shift_eV": {"initial_state": 0.27, "final_state": 1.51}}], "with_the_defect": [{"charge": "+2", "net_spin_moment_mu_B": 0, "Fermi levels at which our DFT code's HSE06 has it lowest of the charges that stayed at the defect, in eV over the valence edge of monoclinic HfO₂ where that layer comes nearest, in a gap of 5.68 eV": [0.0, 1.99], "place": "3.5 Å into the amorphous SiO₂ from interface 2", "new_bonds_angstrom": {"Hf2–O96": 2.78, "Hf8–O203": 2.29, "Hf18–O126": 2.4, "O150–Si156": 1.81, "Si188–O212": 1.72}, "broken_bonds_angstrom": {"Hf5–O239": 3.29, "Hf8–O212": 3.36}, "atoms_with_a_hole": [{"atom": "Si156", "which": "2.2 Å from the defect's centre", "place": "4.0 Å into the amorphous SiO₂ from interface 2", "bonds_angstrom": {"O198": 1.58, "O222": 1.588, "O208": 1.607, "O150": 1.812}, "iao_charge": 1.83, "Si 2p shift, eV": {"HSE06": 1.71, "r²SCAN": 1.66, "PBEsol": 1.6}, "parts_of_PBEsol's_shift_eV": {"initial_state": 1.74, "final_state": -0.14}, "change_eV": {"HSE06": 2.17, "r²SCAN": 2.12, "PBEsol": 2.04}, "parts_of_PBEsol's_change_eV": {"initial_state": 2.06, "final_state": -0.02}, "size_check_eV": 0.05}, {"atom": "Si188", "which": "3.2 Å from the defect's centre", "place": "0.9 Å into the amorphous SiO₂ from interface 2", "bonds_angstrom": {"O134": 1.592, "O203": 1.597, "O262": 1.605, "O212": 1.725}, "iao_charge": 1.77, "Si 2p shift, eV": {"HSE06": 0.6, "r²SCAN": 0.53, "PBEsol": 0.46}, "parts_of_PBEsol's_shift_eV": {"initial_state": 0.9, "final_state": -0.44}, "change_eV": {"HSE06": 1.53, "r²SCAN": 1.47, "PBEsol": 1.36}, "parts_of_PBEsol's_change_eV": {"initial_state": 1.51, "final_state": -0.15}, "size_check_eV": 0.0}, {"atom": "O150", "which": "4.0 Å from the defect's centre", "place": "4.0 Å into the amorphous SiO₂ from interface 2", "bonds_angstrom": {"Si154": 1.766, "Si182": 1.791, "Si156": 1.812}, "bond_angles_degrees": [85, 105, 164], "iao_charge": -0.87, "O 1s shift, eV": {"HSE06": 4.43, "r²SCAN": 4.44, "PBEsol": 4.25}, "parts_of_PBEsol's_shift_eV": {"initial_state": 3.02, "final_state": 1.23}, "change_eV": {"HSE06": 2.61, "r²SCAN": 2.56, "PBEsol": 2.47}, "parts_of_PBEsol's_change_eV": {"initial_state": 2.75, "final_state": -0.28}, "size_check_eV": 0.09}], "near_atoms_angstrom": {"Si156": [2.14, -0.14, -0.53], "O208": [2.12, 0.36, 1.0], "O198": [1.8, -1.66, -0.78], "O262": [-1.59, -1.23, 1.61], "O222": [1.76, 0.9, -1.66], "O134": [0.78, -2.22, 1.69], "Si188": [-0.51, -1.92, 2.57], "O144": [-2.16, 2.57, 1.47], "Si182": [3.66, 0.91, 1.05], "O150": [3.94, 0.06, -0.5], "Si176": [2.34, 0.53, -3.17], "Si181": [-3.14, -1.52, 2.01], "O257": [1.09, -0.16, -3.87], "O203": [-0.05, -1.14, 3.89], "Si168": [2.73, -3.02, -0.66], "O220": [-3.06, 2.59, -1.07], "O137": [-2.08, 0.86, 3.68]}, "PBEsol's initial-state changes of the near atoms' lines, with no hole, eV": {"Si156 2p": 2.06, "O208 1s": 1.78, "O198 1s": 1.67, "O262 1s": 1.38, "O222 1s": 1.43, "O134 1s": 0.91, "Si188 2p": 1.51, "O144 1s": 0.64, "Si182 2p": 1.86, "O150 1s": 2.75, "Si176 2p": 1.17, "Si181 2p": 1.07, "O257 1s": 0.87, "O203 1s": 2.01, "Si168 2p": 1.13, "O220 1s": 0.53, "O137 1s": 0.97}}, {"charge": "0", "net_spin_moment_mu_B": 0, "Fermi levels at which our DFT code's HSE06 has it lowest of the charges that stayed at the defect, in eV over the valence edge of monoclinic HfO₂ where that layer comes nearest, in a gap of 5.68 eV": [2.01, 5.68], "place": "3.5 Å into the amorphous SiO₂ from interface 2", "new_bonds_angstrom": {"Si156–Si188": 2.3}, "atoms_with_a_hole": [{"atom": "Si156", "which": "1.4 Å from the defect's centre", "place": "3.8 Å into the amorphous SiO₂ from interface 2", "bonds_angstrom": {"O208": 1.629, "O198": 1.639, "O222": 1.642, "Si188": 2.303}, "iao_charge": 1.35, "Si 2p shift, eV": {"HSE06": -1.11, "r²SCAN": -1.16, "PBEsol": -1.05}, "parts_of_PBEsol's_shift_eV": {"initial_state": -0.48, "final_state": -0.57}, "change_eV": {"HSE06": -0.65, "r²SCAN": -0.7, "PBEsol": -0.61}, "parts_of_PBEsol's_change_eV": {"initial_state": -0.16, "final_state": -0.45}, "size_check_eV": 0.0}, {"atom": "Si188", "which": "1.6 Å from the defect's centre", "place": "2.1 Å into the amorphous SiO₂ from interface 2", "bonds_angstrom": {"O203": 1.578, "O262": 1.622, "O134": 1.647, "Si156": 2.303}, "iao_charge": 1.42, "Si 2p shift, eV": {"HSE06": -1.52, "r²SCAN": -1.57, "PBEsol": -1.44}, "parts_of_PBEsol's_shift_eV": {"initial_state": -0.76, "final_state": -0.68}, "change_eV": {"HSE06": -0.59, "r²SCAN": -0.63, "PBEsol": -0.54}, "parts_of_PBEsol's_change_eV": {"initial_state": -0.15, "final_state": -0.39}, "size_check_eV": 0.0}, {"atom": "O150", "which": "4.8 Å from the defect's centre", "place": "4.0 Å into the amorphous SiO₂ from interface 2", "bonds_angstrom": {"Si182": 1.63, "Si154": 1.634}, "bond_angles_degrees": [135], "iao_charge": -0.92, "O 1s shift, eV": {"HSE06": 1.75, "r²SCAN": 1.8, "PBEsol": 1.71}, "parts_of_PBEsol's_shift_eV": {"initial_state": 0.19, "final_state": 1.52}, "change_eV": {"HSE06": -0.08, "r²SCAN": -0.08, "PBEsol": -0.07}, "parts_of_PBEsol's_change_eV": {"initial_state": -0.08, "final_state": 0.01}, "size_check_eV": 0.0}], "near_atoms_angstrom": {"Si156": [1.31, -0.2, -0.29], "Si188": [-0.16, -0.64, 1.42], "O262": [-1.71, -1.05, 1.13], "O222": [1.58, 0.95, -1.43], "O198": [1.52, -1.66, -1.0], "O203": [-0.03, 0.48, 2.53], "O208": [2.52, -0.03, 0.79], "O134": [0.59, -1.97, 2.04], "O144": [-2.18, 2.58, 1.48], "Si176": [2.3, 0.64, -2.87], "Si181": [-3.05, -1.44, 1.91], "O257": [1.17, -0.13, -3.73], "Si168": [2.62, -2.81, -0.7], "Si182": [3.89, 0.78, 0.88], "Si164": [1.29, -3.41, 1.85], "O220": [-3.0, 2.64, -1.04], "O226": [2.51, -3.34, 0.83], "O150": [4.75, 0.4, -0.44]}, "PBEsol's initial-state changes of the near atoms' lines, with no hole, eV": {"Si156 2p": -0.16, "Si188 2p": -0.15, "O262 1s": 0.22, "O222 1s": 0.01, "O198 1s": -0.02, "O203 1s": 0.06, "O208 1s": -0.05, "O134 1s": 0.1, "O144 1s": 0.02, "Si176 2p": 0.06, "Si181 2p": 0.15, "O257 1s": -0.05, "Si168 2p": -0.07, "Si182 2p": -0.05, "Si164 2p": -0.06, "O220 1s": 0.03, "O226 1s": 0.01}}], "agreement_of_the_functionals_on_the_changes": {"margin": 0.1, "all methods": {"on_each_atom's_sign": {"agree": 5, "disagree": 0, "too_close_to_tell": 1}, "on_each_pair's_order": {"agree": 14, "disagree": 0, "too_close_to_tell": 1}}, "r²SCAN against HSE06": {"on_each_atom's_sign": {"agree": 5, "disagree": 0, "too_close_to_tell": 1}, "on_each_pair's_order": {"agree": 14, "disagree": 0, "too_close_to_tell": 1}, "mean_difference": -0.0417, "mean_absolute_difference_as_percent_of_the_mean_size": 3.3, "mean_absolute_difference_in_changes_between_atoms_as_percent_of_their_mean_size": 1.3}, "PBEsol against HSE06": {"on_each_atom's_sign": {"agree": 5, "disagree": 0, "too_close_to_tell": 1}, "on_each_pair's_order": {"agree": 14, "disagree": 0, "too_close_to_tell": 1}, "mean_difference": -0.0567, "mean_absolute_difference_as_percent_of_the_mean_size": 7.1, "mean_absolute_difference_in_changes_between_atoms_as_percent_of_their_mean_size": 6.8}}, "median minutes for one hole on 32 CPUs, with each functional starting from the last one's orbitals": {"PBEsol": 7.3, "r²SCAN": 8.4, "HSE06": 41.7}, "run_times": ["single points of the ground state in VASP, in PBEsol, then r²SCAN, then HSE06, 3 runs (266 to 267 atoms): 3,744 to 5,537 s each on 32 vCPUs (AMD EPYC).", "single points with a core hole in VASP, in PBEsol, then r²SCAN, then HSE06, 18 runs (266 to 267 atoms): 2,412 to 4,860 s each on 32 vCPUs (AMD EPYC, Intel Xeon)."]}